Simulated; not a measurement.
{"formula": "K2NaSbF6", "space_group": "P2_1/c", "property": "electric field gradients and quadrupole couplings", "method": {"name": "r²SCAN", "program": "dft", "known_error": "In our tests on 74 crystals, 83 quadrupole couplings of various elements lay typically 10% from the measured ones, and within 25% four times in five, though small ones can be far off."}, "notes": ["The gradients are for atoms at rest. Vzz is the tensor's principal value of largest size. A coupling is the size of eQVzz/h, for the isotope's tabulated quadrupole moment Q (Stone, IAEA, INDC(NDS)-0833, 2021). A site's number counts its element's sites in the structure's order.", "Spin–orbit coupling is left out, which can move the gradients at and beside Sb. In our tests it moved some heavy elements' by next to nothing, and Bi's in Bi₂Se₃ by over half.", "The remaining notes are on the crystal's structure and ground state.", "The gap of a halide in r²SCAN is typically 25 to 35% too narrow, by our tests.", "With spin–orbit coupling a gap in r²SCAN is usually too narrow, so it needn't be nearer the real one than the gap without."], "structure": {"cell": {"a": 6.117, "b": 6.242, "c": 10.578, "beta": 124.84}, "sites": [["K", "4e", 0.2369, 0.0447, 0.7487], ["Na", "2a", 0, 0, 0], ["Sb", "2d", 0.5, 0, 0.5], ["F", "4e", 0.1702, 0.2033, 0.4576], ["F", "4e", 0.2526, 0.7153, 0.4542], ["F", "4e", 0.3377, 0.0284, 0.2543]], "relaxed_in": "r²SCAN", "starting_structure": "a calculated one from the Alexandria database"}, "values": {"sites": {"K": {"Vzz_1e21_V_per_m2": -1.16, "asymmetry": 0.33, "isotope": "39K", "quadrupole_coupling_size_MHz": 1.69, "highest_NQR_line_MHz": 0.86}, "Na": {"Vzz_1e21_V_per_m2": -0.138, "asymmetry": 0.28, "isotope": "23Na", "quadrupole_coupling_size_MHz": 0.346, "highest_NQR_line_MHz": 0.176}, "Sb": {"Vzz_1e21_V_per_m2": 0.96, "asymmetry": 0.79, "Vzz_axis": "at 55° to its shortest bond (to F)", "isotope": "121Sb", "quadrupole_coupling_size_MHz": 12.7, "highest_NQR_line_MHz": 3.47}, "F1": {"Vzz_1e21_V_per_m2": 5.03, "asymmetry": 0.13}, "F2": {"Vzz_1e21_V_per_m2": 5.03, "asymmetry": 0.11}, "F3": {"Vzz_1e21_V_per_m2": 5.04, "asymmetry": 0.01}}}, "ground_state": {"method": "r²SCAN", "program": "dft", "energy_above_hull_meV_per_atom": 77, "magnetic_order": "none"}, "notes_on_the_results": {"notes": ["By Löwdin's projections, Sb's p orbital along the axis of Vzz holds 0.45 electrons, and the two across it 0.46 each on average. These counts move charge from anions to cations, so they compare only between sites with like neighbours, and to about 0.03 electron. In our tests an imbalance of under 0.2 electron followed the gradient poorly."]}, "run_times": {"this_property": ["r²SCAN single point with electric field gradients (20 atoms, 120 k-points): 16 s on 16 vCPUs (Intel Xeon).", "r²SCAN single point (20 atoms, 120 k-points): 10 s on 16 vCPUs (AMD EPYC).", "Together these used 6.9 vCPU-minutes."]}}